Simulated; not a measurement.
{"formula": "K2Li3IrO6", "space_group": "C2/m", "property": "refractive index and optical absorption", "method": {"name": "r²SCAN by independent particles, moved to HSE06's gap, without excitons, local fields, phonons or spin–orbit coupling", "program": "dft"}, "notes": ["The remaining notes are on the crystal's structure and ground state.", "The magnetic orders were compared without spin–orbit coupling, which is strong on Ir, and can change which is lowest.", "r²SCAN can choose the wrong magnetic order, or give one to a crystal that really has none."], "caution": "Some of these results are doubtful; see the notes after them.", "structure": {"cell": {"a": 5.716, "b": 11.657, "c": 5.025, "beta": 111.76}, "sites": [["K", "4g", 0, 0.1815, 0], ["Li", "2c", 0, 0, 0.5], ["Li", "4h", 0, 0.398, 0.5], ["Ir", "2b", 0, 0.5, 0], ["O", "4i", 0.2842, 0, 0.2157], ["O", "8j", 0.1979, 0.3857, 0.2575]], "relaxed_in": "r²SCAN", "starting_structure": "a calculated one from the Alexandria database"}, "values": {"refractive_index_at_589_nm": null, "onset_of_direct_absorption_at_1_per_μm_eV": null}, "ground_state": {"method": "r²SCAN", "program": "dft", "energy_above_hull_meV_per_atom": 83, "magnetic_order": "antiferromagnetic", "kind_of_order_is_decided_in_this_method": false}, "notes_on_the_results": {"notes": ["The unshifted direct gap is under 0.15 eV. The dipoles grow as one over that gap, and a shift doesn't shrink them, so the absorption near the edge can be far too high. So none of the figures in these notes is given as a value.", "Optical spectrum by independent particles, in the DFT code with r²SCAN, without excitons, local fields, phonons or spin–orbit coupling. Every transition is moved up by 1.17 eV, which makes the least direct gap 1.26 eV, as in HSE06. That is also its band gap, to within 0.02 eV.", "The transition across r²SCAN's least direct gap is forbidden or nearly so: its Kane energy 2|p|²/m is under 0.01 eV. No transition at that point up to 3.0 eV higher has a mean Kane energy of 1 eV. But absorption is strong just above that gap, from transitions at other k-points, so this one doesn't describe the edge, which is given no Kane energy.", "Averaged over polarisations, absorption reaches 1 per μm (10⁴ cm⁻¹) at 1.26 eV, which is 0.01 eV above the band gap of 1.25 eV, and 10 per μm at 1.26 eV. At 589 nm (2.10 eV) it is 2.6 per μm.", "Some polarisation reaches 1 per μm at 1.26 eV, and at 1.41 eV all of them do, a spread of 0.15 eV. The first polarisation lies at 29° from b and the last at 35° from a, 84° apart.", "Up to 8 eV, the mean ε₂, smoothed by 0.1 eV, has 5 peaks, of which the lowest in energy and the most prominent are 7.5 at 1.4 eV, 5.3 at 2.8 eV, 8.2 at 3.6 eV and 5.0 at 7.4 eV.", "With the ions held, the mean permittivity is 6.25 in the static limit, for a long-wave index of 2.50 and a birefringence of 0.636. At 589 nm the mean refractive index is 2.33 (2.13 at 30° from a, 2.31 at 30° from c and 2.52 at 31° from b), with a birefringence of 0.384. That photon's energy lies above the direct gap, so the index there is the real part of a complex one, and can change fast with the wavelength. The mean index rises by 0.2283 from 656 to 486 nm, for an Abbe number of 5.9, which doesn't count, since the crystal absorbs at or near those wavelengths.", "Sunlight (AM1.5G) offers 37.4 mA/cm² above the band gap of 1.25 eV, of which a film 500 nm thick on a mirror, with no reflection at its front, absorbs 35.4. With only the radiative loss of a perfect absorber with that gap, the film's efficiency would be 31.2%.", "The shift exceeds the gap that it corrects, so the strength of the absorption near the edge is uncertain. In a magnet one shift for all transitions is crude, and those within an ion's own shell, which colour many such crystals, are missing. If p, d or f levels of Ir form a band edge, spin–orbit coupling mixes them, which can brighten a weak or forbidden transition, though not one that parity forbids, and can shrink the spread between polarisations.", "HSE06 can hold up moments and open a false gap in a compound of a 4d or 5d metal that is really a metal, as many ruthenates and molybdates are.", "The remaining notes are on the crystal's structure and ground state.", "The magnetic order is undecided, since the lowest states are too close to rank with confidence.", "Without a U, the gap in r²SCAN of a compound with moments on an open d shell can be several times too narrow."], "on_the_method": {"known_error": "Our tests don't cover a spectrum that fails its checks."}}, "run_times": {"this_property": ["HSE06 single point with band energies (24 atoms, 24 k-points, bands at 8 k-points, spin-polarised): 13 min on 16 vCPUs (Intel Xeon).", "r²SCAN single point with independent-particle optics (24 atoms, 320 k-points, 159 bands, k·p interpolation between the k-points, spin-polarised): 3.2 min on 16 vCPUs (Intel Xeon).", "r²SCAN single point with independent-particle optics (24 atoms, 320 k-points, 1 k-point for the optics, 38 empty bands, spin-polarised): 3.6 min on 16 vCPUs (Intel Xeon).", "Together these used 5.3 vCPU-hours."]}}